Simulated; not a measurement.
{"material": "amorphous SiO₂/largely crystalline HfO₂ with an oxide layer of 75% Ge and 25% Pm", "family": "dipole layers between amorphous silica and largely crystalline hafnia", "design": {"dopant": "Ge", "codopant": "Pm", "share": 25}, "added_cations_1e14_per_cm2": {"Ge": 5.44, "Pm": 1.81}, "method": "Learned potentials made this structure. NEP89 quenched the two films, and PET-MAD relaxed them, and then, with every mass set to 25 u, melted the middle of the stack at 5000 K, held it at 3200 K for 4.5 ps, cooled it to 1400 K in 9 ps and then to 100 K, and relaxed it. r²SCAN in our DFT code at 500 eV (PAW, Γ point, dipole correction) then relaxed it for up to 12 steps, towards 0.12 eV/Å. Atoms tagged 0 stayed where the potentials put them, and those tagged 2 moved as one body. The undoped stacks' and crystalline oxides' values were calculated beforehand in our DFT code, with the same PAW files. A threshold shift is the vacuum step of a blank, which is the same stack with a layer of HfO₂, less this stack's. The learned potential is poor for open 4f shells, so it melted La in place of Pm, and only the DFT relaxation tells the two apart. There Pm is trivalent, with its 4f electrons held in the core, so their levels are left out of the gap.", "check_against_measurements": "This method missed its check: for six elements, differences between mean shifts were 0.32 V off, where 0.25 was allowed and predicting no change gives 0.44. That supports a large change's direction, and not its size. The other quantities are unchecked. No measured shift was compared for Ge. No measured shift was compared for Pm.", "limits": "There is no silicon channel, gate metal or fixed charge, and the layer was put at the interface by hand. The potentials have no explicit long-range electrostatics. PET-MAD's energies favour large dipoles more than r²SCAN's do, so it probably exaggerates differences between layers. The slab's free faces can set its gap. The melt's height is fixed by an assumed volume for each oxide, which the added thickness mostly repeats.", "note": "This is one small glass. Its step scatters from glass to glass by 0.6 to 1.2 V, depending on the layer, so only the mean of many is a prediction. A state's shares are as our DFT code divides it among the atoms, and another division would give other shares.", "caution": "Some of these results are doubtful; see the notes after them.", "zero_of_the_shifts": "The blank only adds HfO₂ to HfO₂, which should shift nothing, yet its vacuum step lies 0.26 ± 0.05 V from that of the stack with no layer, for an unknown cause. So the zero of these shifts is unsure by about that much, and those from the blank were mostly more negative than the measured ones. This layer's mean shift is negative from the blank and positive from the stack with no layer, so the calculation doesn't show which way it moves a threshold.", "threshold_shift_of_all_cells_V": {"mean": -0.128, "standard_error": 0.075, "cells": 126, "mean_from_the_stack_with_no_layer": 0.147}, "r2SCAN": {"vacuum_step_hafnia_less_silica_eV": -0.673, "slab_gap_eV": 3.333, "highest_filled_state_shares": {"O": 0.95, "Si": 0.0, "Hf": 0.05, "Pm": 0.0, "Ge": 0.0}, "lowest_empty_state_shares": {"O": 0.6, "Si": 0.04, "Hf": 0.08, "Pm": 0.05, "Ge": 0.23}, "threshold_shift_V": -1.001, "largest_force_left_eV_per_angstrom": 0.11, "dopants": {"Ge": {"effective_coordination_number": 4.1, "oxygen_bond_angstrom": 1.774, "share_of_its_oxygens_on_Si": 0.22, "share_of_its_oxygens_on_Hf": 0.7}, "Pm": {"effective_coordination_number": 4.79, "oxygen_bond_angstrom": 2.344, "share_of_its_oxygens_on_Si": 0.44, "share_of_its_oxygens_on_Hf": 0.44}}, "Si_O_Si_bridges": 43, "oxygens_on_one_Si": 10, "O_O_bonds": 0}, "structure_from_the_learned_potentials": {"cell_angstrom": [10.5, 10.5, 29.0], "elements": "O O O Si O O O Si Si Si O O O O Si O O O O O O O O O O Si Si O O O Si Si O Si O O Si O O O Si Si Si O Si O O Si O O O O O O O O Si O Si O O Si Si O Si O Si Si O Si O O O Hf O O Hf O O Hf O O O Hf O O Hf Hf Hf O O Hf Hf O O O Hf Hf O O O O O O O Hf O Hf Hf Hf O O O O O O O Hf O O Hf O O Hf O Hf O O O Hf Hf O Hf O O O O O O O O Hf Hf O Pm Ge O O O Pm O O O Ge Ge O Ge O O Ge O O O Ge O O O", "tags": "10011101101011011000001010011010111000100000101001110010001011000011011122122111111212222111221121222212211112121222111122112111111121211222212111111111111111111111111", "positions_angstrom": [[8.728, 0.822, 10.986], [8.244, 7.063, 5.002], [1.873, 1.411, 6.821], [4.08, 10.008, 13.56], [2.706, 8.054, 11.288], [2.491, 5.98, 9.874], [1.326, 9.439, 7.09], [6.45, 5.872, 10.528], [0.253, 3.086, 9.206], [7.905, 9.722, 8.297], [6.847, 10.062, 12.25], [9.821, 8.393, 6.28], [1.847, 3.441, 8.966], [1.207, 2.196, 13.382], [4.308, 3.884, 6.21], [1.536, 0.017, 11.728], [7.317, 6.678, 11.577], [9.495, 9.501, 8.627], [7.973, 9.884, 5.087], [5.726, 4.216, 5.487], [7.394, 2.097, 5.354], [3.8, 10.243, 7.315], [2.758, 0.28, 14.06], [7.485, 3.846, 7.404], [7.271, 5.789, 9.141], [7.238, 3.66, 5.791], [0.405, 1.994, 6.57], [0.192, 2.609, 10.702], [7.642, 1.769, 13.653], [1.698, 5.361, 7.557], [8.466, 7.386, 12.437], [2.68, 9.256, 7.938], [4.02, 3.667, 10.627], [2.725, 9.654, 11.051], [5.756, 1.969, 11.85], [7.784, 0.582, 7.416], [1.443, 4.853, 6.027], [3.001, 4.612, 5.516], [5.343, 0.418, 14.023], [8.394, 4.509, 5.012], [8.338, 4.94, 8.261], [3.43, 1.327, 7.211], [1.965, 6.646, 8.496], [0.536, 7.417, 8.553], [7.996, 9.936, 11.11], [4.382, 4.26, 7.814], [9.482, 4.257, 9.238], [0.031, 8.687, 7.683], [7.431, 8.528, 7.259], [2.569, 9.805, 9.468], [3.752, 6.235, 15.357], [8.938, 8.685, 11.604], [0.649, 3.451, 5.934], [0.347, 5.81, 5.223], [7.177, 9.599, 9.716], [4.195, 2.248, 6.123], [9.213, 5.822, 5.538], [9.158, 5.789, 7.165], [5.166, 3.489, 11.821], [9.852, 1.128, 5.69], [4.811, 6.05, 19.983], [1.398, 0.604, 13.23], [8.248, 0.815, 5.863], [3.086, 7.684, 7.878], [8.273, 8.459, 5.844], [10.147, 2.132, 7.966], [3.43, 6.635, 11.017], [3.492, 3.438, 9.066], [3.798, 1.894, 8.683], [6.455, 0.955, 12.952], [9.298, 3.823, 13.725], [4.962, 6.529, 10.48], [9.136, 0.987, 21.722], [5.213, 9.823, 22.423], [1.321, 7.501, 14.065], [3.939, 2.681, 23.62], [5.412, 6.144, 22.11], [4.87, 9.398, 20.276], [1.924, 6.608, 20.314], [4.045, 4.252, 19.468], [3.338, 5.983, 12.505], [10.23, 0.537, 17.856], [0.941, 9.685, 20.072], [2.832, 7.706, 23.367], [8.853, 3.752, 21.437], [1.044, 4.357, 21.927], [5.306, 2.61, 22.08], [7.766, 0.944, 23.258], [0.374, 6.353, 21.91], [0.221, 10.269, 13.974], [8.216, 2.474, 18.274], [0.957, 2.498, 18.206], [2.592, 4.36, 23.23], [3.393, 9.661, 23.815], [0.033, 2.593, 19.938], [7.181, 6.996, 21.01], [10.474, 2.555, 22.187], [4.197, 0.594, 19.443], [6.011, 8.092, 22.912], [6.861, 5.931, 23.608], [3.798, 4.264, 21.585], [6.326, 4.329, 21.703], [5.042, 7.429, 17.843], [8.726, 9.465, 23.221], [1.138, 8.301, 22.457], [3.682, 7.713, 19.66], [3.137, 3.251, 15.52], [0.935, 9.415, 18.201], [8.194, 0.485, 18.325], [7.987, 7.565, 22.782], [9.5, 7.875, 21.306], [9.135, 2.614, 23.74], [2.229, 4.164, 18.699], [1.461, 2.69, 23.792], [1.562, 6.115, 23.671], [1.116, 0.698, 22.252], [10.358, 7.69, 18.342], [8.919, 3.988, 19.435], [4.948, 4.677, 17.614], [5.851, 2.485, 15.934], [10.223, 9.794, 21.659], [3.866, 7.734, 21.709], [7.807, 7.67, 13.878], [4.828, 4.245, 15.434], [6.15, 0.001, 23.998], [8.251, 7.196, 15.725], [9.873, 5.795, 20.034], [4.864, 2.51, 19.922], [7.546, 7.505, 17.582], [8.492, 7.394, 19.491], [3.707, 8.295, 16.595], [1.346, 4.827, 14.187], [7.898, 4.257, 23.106], [0.469, 2.594, 16.068], [6.429, 0.882, 21.694], [3.148, 9.349, 18.4], [2.483, 7.042, 17.822], [6.66, 2.696, 23.588], [9.291, 5.99, 23.118], [3.816, 0.884, 21.744], [4.017, 5.972, 23.629], [0.996, 5.948, 18.642], [2.691, 1.08, 23.391], [7.468, 5.376, 18.821], [8.719, 2.932, 11.604], [2.98, 6.894, 13.938], [3.944, 8.468, 14.177], [6.615, 5.617, 15.943], [5.91, 0.672, 18.282], [8.457, 2.748, 15.641], [4.966, 3.969, 13.372], [10.298, 4.354, 17.965], [4.059, 10.031, 11.923], [10.175, 5.311, 13.942], [0.622, 8.885, 14.959], [4.721, 9.982, 16.24], [5.836, 0.782, 16.483], [8.422, 9.459, 19.547], [9.55, 5.76, 15.513], [6.219, 6.031, 17.69], [9.672, 8.579, 15.812], [2.55, 1.381, 18.554], [1.814, 9.182, 16.204], [1.556, 3.167, 14.822], [7.598, 0.438, 16.367], [6.416, 4.341, 11.135], [9.747, 6.356, 12.6]]}, "structure_after_r2SCAN": {"cell_angstrom": [10.5, 10.5, 29.0], "elements": "O O O Si O O O Si Si Si O O O O Si O O O O O O O O O O Si Si O O O Si Si O Si O O Si O O O Si Si Si O Si O O Si O O O O O O O O Si O Si O O Si Si O Si O Si Si O Si O O O Hf O O Hf O O Hf O O O Hf O O Hf Hf Hf O O Hf Hf O O O Hf Hf O O O O O O O Hf O Hf Hf Hf O O O O O O O Hf O O Hf O O Hf O Hf O O O Hf Hf O Hf O O O O O O O O Hf Hf O Pm Ge O O O Pm O O O Ge Ge O Ge O O Ge O O O Ge O O O", "tags": "10011101101011011000001010011010111000100000101001110010001011000011011122122111111212222111221121222212211112121222111122112111111121211222212111111111111111111111111", "positions_angstrom": [[8.51, 0.887, 10.929], [8.244, 7.063, 5.002], [1.873, 1.411, 6.821], [3.884, 10.167, 13.524], [2.752, 8.141, 11.227], [2.408, 6.001, 9.896], [1.326, 9.439, 7.09], [6.398, 5.933, 10.464], [0.211, 3.073, 9.237], [7.905, 9.722, 8.297], [6.636, 10.068, 12.172], [9.821, 8.393, 6.28], [1.82, 3.434, 9.016], [1.018, 2.337, 13.225], [4.308, 3.884, 6.21], [1.371, 0.022, 11.663], [7.147, 6.938, 11.413], [9.495, 9.501, 8.627], [7.973, 9.884, 5.087], [5.726, 4.216, 5.487], [7.394, 2.097, 5.354], [3.8, 10.243, 7.315], [2.553, 0.448, 13.983], [7.485, 3.846, 7.404], [7.245, 5.794, 9.1], [7.238, 3.66, 5.791], [0.405, 1.994, 6.57], [0.082, 2.586, 10.723], [7.589, 1.685, 13.574], [1.698, 5.361, 7.557], [8.239, 7.478, 12.444], [2.68, 9.256, 7.938], [4.029, 3.722, 10.58], [2.629, 9.739, 11.01], [5.755, 2.062, 11.788], [7.784, 0.582, 7.416], [1.443, 4.853, 6.027], [3.001, 4.612, 5.516], [5.186, 0.548, 13.962], [8.394, 4.509, 5.012], [8.338, 4.94, 8.261], [3.43, 1.327, 7.211], [1.965, 6.646, 8.496], [0.536, 7.417, 8.553], [7.857, 9.969, 11.108], [4.382, 4.26, 7.814], [9.45, 4.256, 9.254], [0.031, 8.687, 7.683], [7.431, 8.528, 7.259], [2.488, 9.868, 9.428], [3.392, 6.428, 15.308], [8.831, 8.807, 11.734], [0.649, 3.451, 5.934], [0.347, 5.81, 5.223], [7.14, 9.553, 9.686], [4.195, 2.248, 6.123], [9.213, 5.822, 5.538], [9.158, 5.789, 7.165], [5.153, 3.57, 11.781], [9.852, 1.128, 5.69], [4.351, 6.03, 19.805], [1.209, 0.739, 13.112], [8.248, 0.815, 5.863], [3.086, 7.684, 7.878], [8.273, 8.459, 5.844], [10.147, 2.132, 7.966], [3.376, 6.674, 10.996], [3.472, 3.438, 9.053], [3.798, 1.894, 8.683], [6.338, 0.976, 12.879], [8.966, 3.834, 13.744], [4.873, 6.491, 10.401], [8.68, 0.944, 21.543], [4.757, 9.78, 22.244], [1.092, 7.713, 13.787], [3.483, 2.638, 23.441], [4.956, 6.101, 21.931], [4.457, 9.357, 20.112], [1.47, 6.555, 20.135], [3.623, 4.223, 19.308], [3.207, 6.058, 12.486], [9.842, 0.498, 17.671], [0.503, 9.574, 19.873], [2.376, 7.663, 23.188], [8.393, 3.71, 21.247], [0.588, 4.314, 21.748], [4.85, 2.567, 21.901], [7.31, 0.901, 23.079], [-0.081, 6.31, 21.731], [-0.015, 10.481, 13.866], [7.875, 2.439, 18.057], [0.584, 2.478, 18.08], [2.136, 4.316, 23.05], [2.937, 9.618, 23.636], [-0.385, 2.564, 19.783], [6.73, 6.947, 20.835], [10.018, 2.512, 22.008], [3.828, 0.576, 19.293], [5.556, 8.049, 22.733], [6.405, 5.888, 23.428], [3.343, 4.221, 21.405], [5.871, 4.286, 21.524], [4.581, 7.451, 17.735], [8.27, 9.422, 23.041], [0.682, 8.258, 22.278], [3.216, 7.711, 19.497], [2.908, 3.385, 15.351], [0.512, 9.306, 18.006], [7.813, 0.449, 18.227], [7.531, 7.522, 22.602], [9.054, 7.819, 21.152], [8.679, 2.57, 23.561], [1.828, 4.191, 18.484], [1.005, 2.646, 23.613], [1.107, 6.072, 23.492], [0.66, 0.655, 22.073], [9.839, 7.633, 18.119], [8.497, 3.969, 19.248], [4.594, 4.695, 17.481], [5.667, 2.552, 15.827], [9.768, 9.751, 21.48], [3.41, 7.691, 21.53], [7.471, 7.695, 13.837], [4.646, 4.292, 15.349], [5.694, -0.042, 23.819], [7.93, 7.323, 15.702], [9.448, 5.756, 19.851], [4.484, 2.499, 19.754], [7.084, 7.656, 17.497], [8.066, 7.379, 19.353], [3.341, 8.394, 16.462], [0.997, 4.929, 14.175], [7.442, 4.214, 22.926], [0.231, 2.583, 15.912], [5.974, 0.839, 21.514], [2.768, 9.416, 18.255], [1.939, 7.215, 17.678], [6.204, 2.653, 23.409], [8.835, 5.947, 22.938], [3.36, 0.841, 21.565], [3.561, 5.929, 23.45], [0.554, 5.935, 18.455], [2.236, 1.037, 23.212], [7.09, 5.418, 18.62], [8.62, 2.925, 11.624], [2.737, 7.063, 13.827], [3.728, 8.606, 14.046], [6.22, 5.778, 15.818], [5.587, 0.673, 18.146], [8.335, 2.483, 15.566], [4.88, 4.041, 13.3], [9.886, 4.3, 17.79], [3.903, 10.251, 11.882], [9.804, 5.335, 13.981], [0.338, 9.015, 14.747], [4.36, 10.094, 16.082], [5.543, 0.835, 16.341], [8.094, 9.472, 19.49], [9.218, 5.877, 15.524], [5.798, 6.106, 17.562], [9.389, 8.682, 15.598], [2.2, 1.448, 18.466], [1.492, 9.294, 16.024], [1.316, 3.262, 14.707], [7.282, 0.374, 16.232], [6.446, 4.434, 11.164], [9.428, 6.358, 12.611]]}, "notes_on_the_results": {"known_limit": "Where our DFT code holds a lanthanide's 4f shell in the core, it uses pslibrary's PAW files with an added f projector. That projector was set by agreement with VASP, so a repeat in VASP isn't wholly independent. "}, "run_times": ["melt and quench of 2 cells with the learned potential PET-MAD, 64 runs (167 atoms): 2,065 to 4,726 s each on 4 vCPUs (AMD EPYC, Intel Xeon).", "r²SCAN relaxation in our DFT code, 127 runs (167 atoms): 105 to 1,175 s each on 16 vCPUs (AMD EPYC, Intel Xeon).", "HSE06 single point in our DFT code, 4 runs (167 atoms): 451 to 855 s each on 16 vCPUs (AMD EPYC)."]}